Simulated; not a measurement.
{"formula": "CuZnGaSe3", "space_group": "Cm", "property": "electric field gradients and quadrupole couplings", "method": {"name": "r²SCAN", "program": "dft", "known_error": "In our tests on 74 crystals, 83 quadrupole couplings of various elements lay typically 10% from the measured ones, and within 25% four times in five, though small ones can be far off."}, "notes": ["The gradients are for atoms at rest. Vzz is the tensor's principal value of largest size. A coupling is the size of eQVzz/h, for the isotope's tabulated quadrupole moment Q (Stone, IAEA, INDC(NDS)-0833, 2021). A site's number counts its element's sites in the structure's order.", "The remaining notes are on the crystal's structure and ground state.", "r²SCAN puts Cu's and Ag's filled d levels too high, so such a compound's gap is typically 0.6 to 1.1 eV too narrow, and can close."], "caution": "Some of these results are doubtful; see the notes after them.", "values": {"sites": {"Cu": {"Vzz_1e21_V_per_m2": 2.03, "asymmetry": 0.41, "Vzz_axis": "at 90° to its shortest bond (to Se)", "isotope": "63Cu", "quadrupole_coupling_size_MHz": 10.8, "highest_NQR_line_MHz": 5.55}, "Zn": {"Vzz_1e21_V_per_m2": 1.48, "asymmetry": 0.91, "isotope": "67Zn", "quadrupole_coupling_size_MHz": 4.38, "highest_NQR_line_MHz": 1.17}, "Ga": {"Vzz_1e21_V_per_m2": -3.82, "asymmetry": 0.41, "isotope": "69Ga", "quadrupole_coupling_size_MHz": 15.8, "highest_NQR_line_MHz": 8.11}, "Se1": {"Vzz_1e21_V_per_m2": -14.8, "asymmetry": 0.77}, "Se2": {"Vzz_1e21_V_per_m2": 17.4, "asymmetry": 0.68}, "Se3": {"Vzz_1e21_V_per_m2": 13.1, "asymmetry": 0.49}}}, "structure": {"cell": {"a": 13.153, "b": 3.971, "c": 5.63, "beta": 115.33}, "sites": [["Cu", "2a", 0, 0, 0], ["Zn", "2a", 0.3359, 0, 0.3425], ["Ga", "2a", 0.6635, 0, 0.6841], ["Se", "2a", 0.1636, 0, 0.4214], ["Se", "2a", 0.4996, 0, 0.7633], ["Se", "2a", 0.8347, 0, 0.086]], "relaxed_in": "r²SCAN", "starting_structure": "a calculated one from the Materials Project"}, "ground_state": {"method": "r²SCAN", "program": "dft", "energy_above_hull_meV_per_atom": 15, "magnetic_order": "none"}, "notes_on_the_results": {"notes": ["By Löwdin's projections, Cu's d orbitals hold 9.84 electrons, and dxy + dx²−y² − (dxz + dyz)/2 − dz² is +0.01, with z along the axis of Vzz. These counts move charge from anions to cations, so they compare only between sites with like neighbours, and to about 0.03 electron. A positive imbalance makes Vzz more positive, but uneven p orbitals, which aren't counted, often outweigh it.", "Where the asymmetry is near 1, Vzz's sign and axis say little."]}, "run_times": {"this_property": ["r²SCAN single point with electric field gradients (6 atoms, 320 k-points): 17 s on 4 vCPUs (AMD EPYC).", "r²SCAN single point (6 atoms, 320 k-points): 22 s on 4 vCPUs (AMD EPYC).", "Together these used 2.6 vCPU-minutes."]}}